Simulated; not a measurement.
{"formula": "Mg(SCN)2·4H2O", "space_group": "P2_1/c", "property": "band gap", "method": {"name": "HSE06, without phonons or spin–orbit coupling, but for the values that name the coupling", "program": "dft", "known_error": "In our tests on crystals of molecules or rare-gas atoms, HSE06's gap was 2 to 4.6 eV narrower than our G₀W₀'s and 3.8 narrower than one measured band gap, though 0.3 above one edge of absorption."}, "structure": {"cell": {"a": 7.683, "b": 9.063, "c": 7.031, "beta": 112.07}, "sites": [["N", "4e", 0.1866, 0.176, 0.1071], ["H", "4e", 0.1168, 0.693, 0.825], ["H", "4e", 0.2058, 0.5385, 0.896], ["H", "4e", 0.243, 0.5611, 0.3266], ["H", "4e", 0.3198, 0.6273, 0.5429], ["Mg", "2a", 0, 0, 0], ["C", "4e", 0.2829, 0.2197, 0.6434], ["O", "4e", 0.1017, 0.5883, 0.7902], ["O", "4e", 0.2032, 0.619, 0.4213], ["S", "4e", 0.4169, 0.0736, 0.6876]], "relaxed_in": "r²SCAN+rVV10", "starting_structure": "a measured one from the Crystallography Open Database"}, "values": {"band_gap_eV": 5.39, "gap_type": "direct", "valence_top_at": "Γ", "conduction_bottom_at": "Γ", "least_direct_gap_eV": 5.39, "band_gap_with_spin_orbit_eV": 5.39}, "ground_state": {"method": "r²SCAN+rVV10", "program": "dft", "energy_above_hull_meV_per_atom": 115, "band_gap_eV": 4.59, "magnetic_order": "none"}, "notes_on_the_results": {"notes": ["Spin–orbit coupling doesn't change the gap in r²SCAN on this structure, and so is taken not to change HSE06's.", "The remaining notes are on the crystal's structure and ground state.", "Its volume ends 7% smaller and its cell's c ends 6% shorter than in the measured structure from which it began. The calculation leaves out thermal and zero-point expansion."]}, "run_times": {"this_property": ["HSE06 single point with band energies (38 atoms, 12 k-points, bands at 6 k-points): 26 s on 16 vCPUs (AMD EPYC).", "r²SCAN single point, 2 runs (38 atoms): 9 s (24 k-points) and 21 s (90 k-points) on 4 vCPUs.", "r²SCAN single point with band energies (38 atoms, 24 k-points, bands at 70 k-points): 9 s on 16 vCPUs (AMD EPYC).", "r²SCAN single point with band energies (38 atoms, 24 k-points, bands at 5 k-points): 15 s on 4 vCPUs (Intel Xeon 6975P-C).", "r²SCAN+SOC single point with band energies (38 atoms, 24 k-points, with a search for the band edges over many further k-points): 17 s on 16 vCPUs (AMD EPYC).", "Together these used 17 vCPU-minutes.", "Of these, the runs added for a study of the band edges with spin–orbit coupling (methods run: r²SCAN, r²SCAN+SOC) used 9.9 vCPU-minutes.", "A calculation may also rest on runs that weren't added for it."]}}